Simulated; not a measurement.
{"formula": "Pd3VTe4", "space_group": "P-43m", "property": "magnetic ordering temperature, exchange couplings and magnons", "method": {"name": "r²SCAN linear response, with a classical Monte Carlo", "program": "The DFT code and UppASD 6.0.2"}, "notes": ["The spins are turned slightly, with all the electrons free to relax, and the energy is mapped on E = −Σ J e·e over pairs of unit vectors, so a positive J favours parallel spins.", "The Curie–Weiss temperature is much rougher than an ordering temperature, and can have the wrong sign where couplings compete.", "A coupling's neighbours are the number of such pairs that an atom of its first site has, on average.", "The values leave out spin–orbit coupling.", "The remaining notes are on the crystal's structure and ground state.", "r²SCAN+rVV10 can give a metal moments that are too large, or that the real one lacks, and can choose the wrong order."], "caution": "Some of these results are doubtful; see the notes after them.", "values": {"curie_temperature_K": 257, "mean_field_temperature_K": 356, "curie_weiss_temperature_K": 356, "model_keeps_the_order": true, "magnon_bandwidth_meV": 175, "mean_spins_with_what_they_induce_μB": {"V": 1.55}, "chief_couplings": [{"pair": "V–V", "distance_Å": 5.96, "neighbours": 6, "J_meV": 12.7}, {"pair": "V–V", "distance_Å": 8.43, "neighbours": 12, "J_meV": 2.1}, {"pair": "V–V", "distance_Å": 13.32, "neighbours": 24, "J_meV": -0.35}]}, "structure": {"cell": {"a": 5.959}, "sites": [["Pd", "3c", 0, 0.5, 0.5], ["V", "1b", 0.5, 0.5, 0.5], ["Te", "4e", 0.2446, 0.2446, 0.2446]], "relaxed_in": "r²SCAN+rVV10", "starting_structure": "a calculated one, made by putting other elements into a structure from the Materials Project or the Crystallography Open Database and relaxing it with the learned potential PET-OMat"}, "ground_state": {"method": "r²SCAN+rVV10", "program": "dft", "energy_above_hull_meV_per_atom": 137, "magnetic_order": "ferromagnetic"}, "notes_on_the_results": {"notes": ["In this calculation it is a metal.", "All of one atom's couplings add up to: V +92.1 meV. The model fades them out between 12 and 24 Å, and each sum is of the faded ones, though the chief couplings are given whole.", "In the model this order is stable against every small turn, so no spiral, canting or other order lies lower.", "The magnons are from linear spin-wave theory without anisotropy, and the stiffness D of ħω = Dq² is 552 meV Å². That is an exchange stiffness A of 1.6 pJ/m. But the long waves depend too much on distant couplings for that to be given as a value. The higher magnons would be broadened by the electrons' spin flips.", "The response is on a k-mesh of 500 points, with a smearing of 0.1 eV.", "A metal's distant couplings converge slowly. In our test on 142 metals of up to 16 atoms, by the force theorem, a k-mesh 1.5 times as fine, with the couplings faded out by 36 Å, changed the mean-field temperature by a median 1%. It changed those stiffnesses and magnon speeds that we would give as values by a median 3%, and one in ten by over 14%, and it reversed the order's stability against small turns in 9 of the metals."]}, "run_times": {"this_property": ["r²SCAN single point (8 atoms, 108 k-points, spin-polarised, light settings): 14 s on 4 vCPUs (AMD EPYC).", "r²SCAN single point with exchange couplings (8 atoms, 500 k-points, spin-polarised): 11 min on 8 vCPUs (Intel Xeon).", "UppASD, classical Heisenberg Monte Carlo temperature scan with the model's ground state and spin waves (1 spin and 128 couplings per cell, supercells of some thousands of spins): 3.0 min on 2 vCPUs (AMD EPYC).", "Together these used 94 vCPU-minutes."]}}